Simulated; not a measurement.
{"formula": "Fr2NaMnAs2", "space_group": "Ibam", "property": "electric field gradients and quadrupole couplings", "method": {"name": "r²SCAN+rVV10", "program": "dft", "known_error": "In our tests on 74 crystals, none a known magnet or with a U, 83 quadrupole couplings lay typically 10% from the measured ones, but small ones can be far off, and in four salts with nearly degenerate d orbitals Fe's Mössbauer splittings were mostly 1.6 to 3 times too large."}, "notes": ["The gradients are for atoms at rest. Vzz is the tensor's principal value of largest size. A coupling is the size of eQVzz/h, for the isotope's tabulated quadrupole moment Q (Stone, IAEA, INDC(NDS)-0833, 2021).", "We haven't compared a gradient at Fr with measurement, so the known error doesn't cover it.", "The gradients are those of the magnetic state, whose order, uneven filling of the orbitals or slight distortion can give a site a gradient or an asymmetry that the structure's symmetry forbids. Where it makes a site's atoms differ, the largest is given. An NQR line leaves out the hyperfine field of that order, which would split it.", "The values leave out spin–orbit coupling.", "The remaining notes are on the crystal's structure and ground state.", "Nearly all the compounds of Fr from which the hull is built are copies of like elements' compounds, so a missing competing phase is likelier than usual.", "r²SCAN+rVV10 can give a metal moments that are too large, or that the real one lacks, and can choose the wrong order."], "caution": "Some of these results are doubtful; see the notes after them.", "values": {"sites": {"Fr": {"Vzz_1e21_V_per_m2": -10.1, "asymmetry": 0.46}, "Na": {"Vzz_1e21_V_per_m2": 1.32, "asymmetry": 0.64, "isotope": "23Na", "quadrupole_coupling_size_MHz": 3.32, "highest_NQR_line_MHz": 1.77}, "Mn": {"Vzz_1e21_V_per_m2": -1.74, "asymmetry": 0.58, "isotope": "55Mn", "quadrupole_coupling_size_MHz": 13.9, "highest_NQR_line_MHz": 3.93}, "As": {"Vzz_1e21_V_per_m2": 4.69, "asymmetry": 0.87, "Vzz_axis": "at 45° to its shortest bond (to Mn)", "isotope": "75As", "quadrupole_coupling_size_MHz": 35.3, "highest_NQR_line_MHz": 19.8}}}, "structure": {"cell": {"a": 6.951, "b": 16.47, "c": 6.695}, "sites": [["Fr", "8j", 0.2246, 0.1758, 0], ["Na", "4a", 0, 0, 0.25], ["Mn", "4b", 0.5, 0, 0.25], ["As", "8j", 0.2019, 0.421, 0]], "relaxed_in": "r²SCAN+rVV10", "starting_structure": "a guess, made by putting other elements into another crystal's structure, with its cell estimated from like compounds, by learned potentials and a fit to DFT's volumes"}, "ground_state": {"method": "r²SCAN+rVV10", "program": "dft", "energy_above_hull_meV_per_atom": 9, "magnetic_order": "ferromagnetic", "kind_of_order_is_decided_in_this_method": false}, "notes_on_the_results": {"notes": ["By Löwdin's projections, As's p orbital along the axis of Vzz holds 1.45 electrons, and the two across it 1.54 each on average. These counts move charge from anions to cations, so they compare only between sites with like neighbours, and to about 0.03 electron. In our tests an imbalance of under 0.2 electron followed the gradient poorly.", "At Fr, Na and Mn, a coarser mesh of k-points may change the gradient by up to a quarter, or by 0.04 × 10²¹ V/m² where it is small.", "Where the asymmetry is near 1, Vzz's sign and axis say little.", "The remaining notes are on the crystal's structure and ground state.", "The magnetic order is undecided, since the lowest states are too close to rank with confidence."]}, "run_times": {"this_property": ["r²SCAN+rVV10 single point with electric field gradients, 2 runs (12 atoms, spin-polarised): 70 s (243 k-points) and 2.5 min (480 k-points) on 16 vCPUs (Intel Xeon).", "r²SCAN+rVV10 single point (12 atoms, 256 k-points, spin-polarised): 95 s on 16 vCPUs (Intel Xeon).", "Together these used 83 vCPU-minutes."]}}